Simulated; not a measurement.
{"formula": "GdTaO4", "space_group": "P2/c", "property": "dielectric response", "method": {"name": "PBEsol perturbation theory, at 0 K, in its magnetic order", "program": "dft", "known_error": "In our tests of PBEsol on magnetic insulators, nearly all with a U, the electronic permittivity was typically 17% above the measured one (17 crystals, whose mean errors ran from 5 to 40%), and the static one typically 15% off, mostly too high, and at worst by about 43% (19, many measured at room temperature)."}, "notes": ["The indices and the reflectance, at normal incidence, hold well below the gap and above the vibrations, and the polarisability is by Clausius and Mossotti's relation. A single permittivity is a mean over directions, and the single index and the reflectance follow from the mean electronic permittivity. The principal indices are listed lowest first, and the birefringence is their spread.", "Tensors have x along a and y in the plane of a and b, and a Born tensor is that of the atom at its site's listed position, with a row for each direction of the field. An element's sites are numbered in the structure's order.", "The listed frequencies are harmonic, at Γ and transverse, with each degenerate set given once. Stability away from Γ wasn't calculated.", "The values leave out spin–orbit coupling.", "The remaining notes are on the crystal's structure and ground state.", "In a wide-gap oxide of Ti, V, Nb, Ta, Mo or W, the gap in r²SCAN is typically 0 to 15% below the measured edge of absorption, by our tests.", "r²SCAN can choose the wrong magnetic order, or give one to a crystal that really has none."], "values": {"static_permittivity": 17.1, "electronic_permittivity": 4.91, "ionic_permittivity": 12.2, "refractive_index": 2.22, "principal_refractive_indices": [2.168, 2.189, 2.291], "birefringence": 0.123, "reflectance_below_the_gap": 0.143, "electronic_polarisability_Å3_per_formula_unit": 10.1, "static_permittivity_tensor": [[21.3, 0, 3.4], [0, 14.7, 0], [3.4, 0, 15.3]], "electronic_permittivity_tensor": [[5.13, 0, 0.23], [0, 4.79, 0], [0.23, 0, 4.83]], "born_charges_e": [{"site": "Gd", "mean": 4.33, "tensor": [[4.72, 0, 0.17], [0, 4.03, 0], [0.19, 0, 4.25]]}, {"site": "Ta", "mean": 5.6, "tensor": [[5.87, 0, 0.47], [0, 5.56, 0], [0.57, 0, 5.38]]}, {"site": "O1", "mean": -2.51, "tensor": [[-2.67, -1.19, -0.91], [-1.22, -2.66, -0.26], [-0.99, -0.27, -2.2]]}, {"site": "O2", "mean": -2.46, "tensor": [[-2.63, 0.09, 0.59], [0, -2.14, -0.5], [0.61, -0.48, -2.62]]}], "infrared_active_frequencies_cm-1": [137, 138, 162, 192, 259, 260, 301, 312, 364, 393, 518, 521, 594, 639, 776], "permittivity_that_each_adds": [0.63, 0.61, 2.08, 1.64, 0.07, 0.92, 2.13, 0.05, 1.22, 0.8, 0.89, 0.05, 0.4, 0.67, 0.06], "other_optical_frequencies_cm-1": [106, 112, 120, 143, 172, 177, 222, 264, 265, 327, 401, 402, 490, 492, 634, 642, 666, 792], "highest_polar_longitudinal_frequency_cm-1": 810}, "structure": {"cell": {"a": 5.167, "b": 5.514, "c": 5.356, "beta": 96.68}, "sites": [["Gd", "2e", 0, 0.2342, 0.25], ["Ta", "2f", 0.5, 0.6914, 0.25], ["O", "4g", 0.2534, 0.0876, 0.604], ["O", "4g", 0.2713, 0.437, 0.9921]], "relaxed_in": "r²SCAN", "starting_structure": "a calculated one from the Materials Project"}, "ground_state": {"method": "r²SCAN", "program": "dft", "energy_above_hull_meV_per_atom": 0, "magnetic_order": "antiferromagnetic"}, "notes_on_the_results": {"notes": ["Perturbation theory here doesn't take r²SCAN with spin, so the crystal was relaxed again in PBEsol. These results are for that crystal, and the structure that is given is the one from which it began. The new cell is 1.6% smaller, and its gap on the k-mesh is 3.59 eV.", "Of the 12.2 that the ions add to the mean permittivity, 2.13 comes from the vibration at 301 cm⁻¹ (kinetic energy 82% O and 16% Ta), 2.08 from that at 162 cm⁻¹ (41% Gd, 37% O and 22% Ta) and 1.64 from that at 192 cm⁻¹ (90% O). The lowest vibration that adds 0.1 or more is at 137 cm⁻¹ (59% Gd and 37% Ta), and adds 0.63. The polar vibrations' mean frequency, weighted by what each adds and taken over inverse squares, is 222 cm⁻¹.", "The lowest optical vibration's kinetic energy is 56% Gd and 41% Ta, and the highest one's 97% O.", "The structure's symmetry forbids piezoelectricity."]}, "run_times": {"this_property": ["PBEsol single point, 2 runs (12 atoms, spin-polarised): 11 s (60 k-points) and 34 s (280 k-points) on 4 vCPUs (AMD EPYC).", "PBEsol relaxation (12 atoms, 60 k-points, spin-polarised, 9 steps): 66 s on 4 vCPUs (AMD EPYC).", "PBEsol single point with band energies, 3 runs (12 atoms, 280 k-points, spin-polarised): from 13 s (bands at 20 k-points) to 26 s (bands at 10 k-points) on 16 vCPUs (AMD EPYC), summing to 59 s.", "PBEsol DFPT Γ-point phonons, permittivity and Born charges with their ground state (12 atoms, 72 k-points, 288-point k-mesh for the field's response in a reduced basis, spin-polarised): 3.4 min on 16 vCPUs (AMD EPYC).", "Together these used 77 vCPU-minutes."]}}